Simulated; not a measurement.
{"formula": "K5AgCl6", "space_group": "C2/m", "property": "electric field gradients and quadrupole couplings", "method": {"name": "r²SCAN+rVV10", "program": "dft", "known_error": "In our tests on 74 crystals, 83 quadrupole couplings of various elements lay typically 10% from the measured ones, and within 25% four times in five, though small ones can be far off."}, "notes": ["The gradients are for atoms at rest. Vzz is the tensor's principal value of largest size. A coupling is the size of eQVzz/h, for the isotope's tabulated quadrupole moment Q (Stone, IAEA, INDC(NDS)-0833, 2021). A site's number counts its element's sites in the structure's order.", "The remaining notes are on the crystal's structure and ground state.", "r²SCAN+rVV10 puts Cu's and Ag's filled d levels too high, so such a compound's gap is typically 1 to 2 eV too narrow, and can close."], "caution": "Some of these results are doubtful; see the notes after them.", "structure": {"cell": {"a": 7.469, "b": 12.961, "c": 7.455, "beta": 109.49}, "sites": [["K", "2a", 0, 0, 0], ["K", "4g", 0, 0.3308, 0], ["K", "4h", 0, 0.1664, 0.5], ["Ag", "2d", 0, 0.5, 0.5], ["Cl", "4i", 0.2692, 0, 0.735], ["Cl", "8j", 0.2628, 0.1574, 0.2609]], "relaxed_in": "r²SCAN+rVV10", "starting_structure": "a calculated one from the Alexandria database"}, "values": {"sites": {"K1": {"Vzz_1e21_V_per_m2": 1.53, "asymmetry": 0.89, "isotope": "39K", "quadrupole_coupling_size_MHz": 2.24, "highest_NQR_line_MHz": 1.26}, "K2": {"Vzz_1e21_V_per_m2": -0.86, "asymmetry": 0.38, "isotope": "39K", "quadrupole_coupling_size_MHz": 1.25, "highest_NQR_line_MHz": 0.64}, "K3": {"Vzz_1e21_V_per_m2": 0.71, "asymmetry": 0.13, "isotope": "39K", "quadrupole_coupling_size_MHz": 1.03, "highest_NQR_line_MHz": 0.518}, "Ag": {"Vzz_1e21_V_per_m2": -1.25, "asymmetry": 0.13}, "Cl1": {"Vzz_1e21_V_per_m2": 3.84, "asymmetry": 0.16, "Vzz_axis": "towards a neighbouring Ag", "isotope": "35Cl", "quadrupole_coupling_size_MHz": 7.58, "highest_NQR_line_MHz": 3.81}, "Cl2": {"Vzz_1e21_V_per_m2": 3.24, "asymmetry": 0.11, "Vzz_axis": "along its bonds to Ag and K", "isotope": "35Cl", "quadrupole_coupling_size_MHz": 6.4, "highest_NQR_line_MHz": 3.2}}}, "ground_state": {"method": "r²SCAN+rVV10", "program": "dft", "energy_above_hull_meV_per_atom": 25, "magnetic_order": "none"}, "notes_on_the_results": {"notes": ["By Löwdin's projections, Cl1's p orbital along the axis of Vzz holds 1.89 electrons, and the two across it 1.94 each on average; Cl2's p orbital along the axis of Vzz holds 1.90 electrons, and the two across it 1.94 each on average. These counts move charge from anions to cations, so they compare only between sites with like neighbours, and to about 0.03 electron. In our tests an imbalance of under 0.2 electron followed the gradient poorly.", "Where the asymmetry is near 1, Vzz's sign and axis say little."]}, "run_times": {"this_property": ["r²SCAN+rVV10 single point with electric field gradients (12 atoms, 5×5×5 k-mesh): 9 s on 16 vCPUs (Intel Xeon).", "r²SCAN+rVV10 single point (12 atoms, 5×5×5 k-mesh): 15 s on 16 vCPUs (Intel Xeon).", "Together these used 6.4 vCPU-minutes."]}}